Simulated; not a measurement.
{"formula": "CsRb2OsO4", "space_group": "I-4m2", "property": "Bader charges", "method": {"name": "r²SCAN, with Bader's analysis of the density", "program": "our DFT code", "known_error": "In our tests on over 100 crystals, our DFT code's and VASP's mean charges of an element differed by 0.01 e in the median, and by about 0.3 e at most, in perchlorates, where our DFT code's match a calculation with all the electrons."}, "notes": ["Sites are numbered by element in the order of the structure's list, and are given only where an element's atoms differ by 0.05 e or more.", "A range is over the atoms of one site, which the magnetic order or its distortion makes unlike.", "A Bader charge is not an oxidation state: in a salt it's usually smaller, and in an alloy it also counts how the atoms share the space.", "Our own script averages the atoms' charges, and gives any maximum of the density on a bond between two like atoms of a non-metal or metalloid to those atoms.", "The values leave out spin–orbit coupling.", "The remaining notes are on the crystal's structure and ground state.", "The magnetic orders were compared without spin–orbit coupling, which is strong on Os, and can change which is lowest.", "r²SCAN can choose the wrong magnetic order, or give one to a crystal that really has none."], "caution": "The crystal's structure or ground state is in some doubt; see the notes after the results.", "structure": {"cell": {"a": 6.616, "c": 7.753}, "sites": [["Cs", "2a", 0, 0, 0], ["Rb", "2b", 0, 0, 0.5], ["Rb", "2c", 0, 0.5, 0.25], ["Os", "2d", 0, 0.5, 0.75], ["O", "8h", 0.3035, 0.8035, 0.25]], "relaxed_in": "r²SCAN", "starting_structure": "a calculated one from the Alexandria database"}, "values": {"mean_charges_e": {"Cs": 0.85, "Rb": 0.86, "Os": 1.84, "O": -1.1}, "charges_of_unlike_sites_e": {"O": {"from": -1.13, "to": -1.06}}, "mean_basin_volumes_Å3": {"Cs": 31.8, "Rb": 26.0, "Os": 20.5, "O": 16.3}}, "ground_state": {"method": "r²SCAN", "program": "our DFT code", "energy_above_hull_meV_per_atom": 6, "magnetic_order": "antiferromagnetic", "kind_of_order_is_decided_in_this_method": false}, "notes_on_the_results": {"notes": ["The remaining notes are on the crystal's structure and ground state.", "The magnetic order is undecided, since the lowest states are too close to rank with confidence.", "The gap depends on the order: in r²SCAN and on the same k-points, another state, with a net moment of 1.0 μB per formula unit, has a gap that is 0.12 eV narrower.", "A distortion to a lower symmetry strains the crystal by up to 0.8% and shifts atoms by up to 0.03 Å, which is averaged out in the structure that is given.", "Without a U, the gap in r²SCAN of a compound with moments on an open d shell can be several times too narrow."]}, "run_times": {"this_property": ["Our DFT code, r²SCAN single point with Bader charges (16 atoms, 108 k-points, spin-polarised): 59 s on 16 vCPUs (Intel Xeon)."]}}